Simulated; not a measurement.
{"material": "Two layers of GaSe-type In₂SeTe (Se–In–In–Te from the bottom), parallel", "series": ["One layer on GaSe-type In₂SeTe (Se–In–In–Te from the bottom), parallel, on a common lattice: the upper layer changes", "GaSe-type In₂SeTe (Se–In–In–Te from the bottom) on one layer, parallel, on a common lattice: the lower layer changes"], "method": "Plane-wave PAW DFT in VASP, with static nuclei and a dipole correction, for a free-standing stack. It's relaxed in r²SCAN+rVV10 at 380 eV and 9×9 k-points, and again in each of rev-vdW-DF2, optB86b-vdW and LDA, on that method's own lattice. The lattice is the lone layer's. HSE06-D3(BJ) gives single points on the r²SCAN+rVV10 structures, at 350 eV and 6×6 k-points. Levels are generalised Kohn–Sham ones, on the mesh and the lines of symmetry, or for HSE06 on its mesh and at the main method's edges and valleys. Spin–orbit coupling is left out unless it's named, and starts with spin were tried in r²SCAN+rVV10. Each layer's type of structure is assumed, and it may never have been made in that form. The whole upper layer is shifted along the cell's long diagonal, and at each shift only its mean place in the plane is held. Each stacking keeps its symmetry, which in the hollows is threefold. Barriers and stresses are read from a Fourier series through those energies and slopes. Real bilayers switch by moving their walls, so the barrier gives no coercive field. The FFT grids are set by hand, so that compared runs share them, and VASP warns wherever one is under its accurate size.", "definitions": "In the eclipsed stacking the facing anions lie over each other, and the hollow ones are a third and two thirds of the cell's long diagonal from it. A stacking's letters are its planes' sites from the bottom, with capitals for the anions and a space between layers. Two layers are parallel if the sites run the same way from the first plane of each to its second. The binding energy is against the layers alone on the same lattice, per area of one interface, and a spacing is between the facing planes of atoms. The potential's step is the electrostatic potential in the vacuum above less that below, and so is positive where the dipole points up. An electron's vacuum level is that much higher below than above. The polarisation is the dipole per area, which is ε₀ times the step. The moved electrons are those that cross the middle of a gap as the layers are put together.", "known_errors": ["Against measurements, r²SCAN+rVV10's mean absolute error, as a share of their mean, is 16% for the steps of BN's and four dichalcogenides' parallel stacks of 2 to 6 layers (chiefly Wang et al., arXiv:2108.07659, and Cao et al., arXiv:2407.20303; 14 values, mostly too low; 18% in changes between like cases, with 13 of 16 the right way; mark met); 2.8% for a BN bilayer's steps up to 1.7 GPa (arXiv:2609.30491; 5 values, mostly too high; 13% in changes between like cases, with 10 of 10 the right way; mark met); 6% for the splittings at K between the layers of WSe₂ (2 values; 36% in changes between like cases, with 1 of 1 the right way; mark met); 7% for bilayers' shear modes (10 values, mostly too low; 29% in changes between like cases, with 4 of 4 the right way; mark met); 6% for their breathing modes (7 values, mostly too low; 48% in changes between like cases, with 5 of 5 the right way; mark met); 51% for a shear wall's width in WS₂ (Weston et al., arXiv:1911.12664, who don't define it; 1 value, too high; mark missed); 0.3% for hexagonal layers' lattice constants, against their bulk crystals' (11 values, mostly too high; 2.2% in changes between like cases, with 53 of 53 the right way; mark met); 1.6% for the distances between layers' middles, against their bulk crystals' (13 values, mostly too high; 3.4% in changes between like cases, with 67 of 67 the right way; mark met). The marks are our own, and were set beforehand.", "Barriers and binding energies weren't checked against measurements. In an early sample of these bilayers, the bridge's energy differs from the RPA's by 6% (40 cases, and 30% at worst) in r²SCAN+rVV10, and by 77% (40 cases, mostly above, and 124% at worst) in HSE06-D3(BJ). Neither the RPA nor HSE06-D3(BJ) has its own spacings, on which that energy depends steeply.", "The LDA has no long-range dispersion. Its binding energies in an early sample of bilayers differ from r²SCAN+rVV10's by 34% (144 cases, mostly below, and 50% at worst).", "In an early sample, Quantum ESPRESSO differs from VASP by 7% (47 cases, mostly below, and at worst −9.9 against +1.9 mV) in the step, and 11% (56 cases, mostly below, and 18% at worst) in the bridge's energy. Each such percentage is the sum of the differences' sizes over the sum of the values'. A later case can differ by more than the sample's worst.", "A Janus layer's own step differs between the codes through Quantum ESPRESSO's potentials, which were made for PBE. In one MoSSe layer its step is 11% under VASP's with PseudoDojo's and 5% over with SG15's, while harder potentials move VASP's by under 2%.", "Band edges and gaps weren't checked against measurements. These methods' gaps, HSE06's included, are usually under a free layer's quasiparticle gap."], "layers_from_the_bottom": [{"layer": "GaSe-type In₂SeTe (Se–In–In–Te from the bottom)", "structure": "of GaSe's type", "r²SCAN+rVV10": {"own_lattice_constant_A": 4.154, "strain_percent": 0.0, "size_of_its_own_step_V": 0.29}}], "symmetry": "The two hollow stackings aren't related by symmetry, so they can differ in energy, and their dipoles needn't be opposite.", "lattice_constant_A": {"r²SCAN+rVV10": 4.154, "rev-vdW-DF2": 4.183, "optB86b-vdW": 4.169, "LDA": 4.097}, "binding_energy_in_the_lower_hollow_meV_per_A2": {"r²SCAN+rVV10": 14.74, "LDA": 11.12}, "stackings": {"first hollow": {"sites": "AbbA BccB", "spacing_A": {"r²SCAN+rVV10": 3.229, "rev-vdW-DF2": 3.082, "optB86b-vdW": 3.085, "LDA": 2.934}, "potential's_step_mV": {"r²SCAN+rVV10": 496.5, "rev-vdW-DF2": 485.1, "optB86b-vdW": 481.7, "LDA": 414.8, "HSE06-D3(BJ)": 495.1}, "upward_force_left_on_the_upper_layer_eV_per_A_per_cell": {"HSE06-D3(BJ)": -0.11}, "electrons_moved_up_1e12_per_cm2": {"r²SCAN+rVV10": [2.56]}, "shear_mode_of_rigid_layers_per_cm": {"r²SCAN+rVV10": 12.4, "optB86b-vdW": 13.3, "LDA": 14.7}, "breathing_mode_of_rigid_layers_per_cm": {"r²SCAN+rVV10": 21.2, "rev-vdW-DF2": 21.9, "optB86b-vdW": 21.9, "LDA": 23.8}, "gap_eV": {"r²SCAN+rVV10": 1.216, "rev-vdW-DF2": 0.713, "rev-vdW-DF2 with spin–orbit coupling": 0.508, "optB86b-vdW": 0.78, "LDA": 0.778, "HSE06": 1.519}, "valence_and_conduction_edges_against_the_vacuum_above_eV": {"r²SCAN+rVV10": [-5.352, -4.136], "rev-vdW-DF2": [-5.277, -4.565], "rev-vdW-DF2 with spin–orbit coupling": [-5.03, -4.522], "optB86b-vdW": [-5.252, -4.472], "LDA": [-5.247, -4.469], "HSE06": [-5.544, -4.025]}, "their_places": {"r²SCAN+rVV10": ["0.15 of the way from Γ to K, with 60% and 40% on the layers from the bottom", "Γ, with 32% and 68% on the layers from the bottom"], "rev-vdW-DF2 with spin–orbit coupling": ["Γ, with 99% and 1% on the layers from the bottom", "Γ, with 36% and 64% on the layers from the bottom"], "HSE06": ["0.15 of the way from Γ to K, with 60% and 40% on the layers from the bottom", "Γ, with 34% and 66% on the layers from the bottom"]}}, "second hollow": {"sites": "AbbA CaaC", "energy_over_the_first_hollow_meV_per_cell": {"r²SCAN+rVV10": 3.21, "LDA": 6.58, "HSE06-D3(BJ)": 6.7}, "spacing_A": {"r²SCAN+rVV10": 3.269, "rev-vdW-DF2": 3.144, "optB86b-vdW": 3.137, "LDA": 2.988}, "potential's_step_mV": {"r²SCAN+rVV10": 513.5, "rev-vdW-DF2": 519.6, "optB86b-vdW": 517.0, "LDA": 460.0, "HSE06-D3(BJ)": 508.7}, "upward_force_left_on_the_upper_layer_eV_per_A_per_cell": {"HSE06-D3(BJ)": -0.115}, "electrons_moved_up_1e12_per_cm2": {"r²SCAN+rVV10": [1.65]}, "shear_mode_of_rigid_layers_per_cm": {"r²SCAN+rVV10": 11.6, "optB86b-vdW": 12.0, "LDA": 13.3}, "breathing_mode_of_rigid_layers_per_cm": {"r²SCAN+rVV10": 21.0, "rev-vdW-DF2": 21.3, "optB86b-vdW": 21.6, "LDA": 23.4}, "gap_eV": {"r²SCAN+rVV10": 1.221, "rev-vdW-DF2": 0.72, "rev-vdW-DF2 with spin–orbit coupling": 0.476, "optB86b-vdW": 0.786, "LDA": 0.785, "HSE06": 1.524}, "valence_and_conduction_edges_against_the_vacuum_above_eV": {"r²SCAN+rVV10": [-5.355, -4.135], "rev-vdW-DF2": [-5.275, -4.555], "rev-vdW-DF2 with spin–orbit coupling": [-4.991, -4.514], "optB86b-vdW": [-5.248, -4.462], "LDA": [-5.246, -4.461], "HSE06": [-5.551, -4.027]}, "their_places": {"r²SCAN+rVV10": ["0.15 of the way from Γ to K, with 60% and 40% on the layers from the bottom", "Γ, with 35% and 65% on the layers from the bottom"], "rev-vdW-DF2 with spin–orbit coupling": ["Γ, with 99% and 1% on the layers from the bottom", "Γ, with 40% and 60% on the layers from the bottom"], "HSE06": ["0.15 of the way from Γ to K, with 60% and 40% on the layers from the bottom", "Γ, with 37% and 63% on the layers from the bottom"]}}, "bridge": {"sites": "midway between the hollows", "energy_over_the_first_hollow_meV_per_cell": {"r²SCAN+rVV10": 21.96, "LDA": 28.09, "HSE06-D3(BJ)": 36.72}, "spacing_A": {"r²SCAN+rVV10": 3.395, "LDA": 3.133}, "potential's_step_mV": {"r²SCAN+rVV10": 524.3, "LDA": 464.6, "HSE06-D3(BJ)": 520.8}, "upward_force_left_on_the_upper_layer_eV_per_A_per_cell": {"HSE06-D3(BJ)": -0.108}}, "eclipsed": {"sites": "AbbA AbbA", "energy_over_the_first_hollow_meV_per_cell": {"r²SCAN+rVV10": 93.88, "LDA": 97.1, "HSE06-D3(BJ)": 159.48}, "spacing_A": {"r²SCAN+rVV10": 4.052, "rev-vdW-DF2": 3.941, "optB86b-vdW": 3.927, "LDA": 3.865}, "potential's_step_mV": {"r²SCAN+rVV10": 578.7, "rev-vdW-DF2": 597.2, "optB86b-vdW": 592.5, "LDA": 543.6, "HSE06-D3(BJ)": 574.2}, "upward_force_left_on_the_upper_layer_eV_per_A_per_cell": {"HSE06-D3(BJ)": -0.088}}}, "sliding_between_the_hollows": {"change_in_the_step_from_the_first_to_the_second_mV": {"r²SCAN+rVV10": 16.9, "rev-vdW-DF2": 34.6, "optB86b-vdW": 35.3, "LDA": 45.2, "HSE06-D3(BJ)": 13.5}, "half_the_change_in_polarisation_pC_per_m": {"r²SCAN+rVV10": 0.075, "rev-vdW-DF2": 0.153, "optB86b-vdW": 0.156, "LDA": 0.2, "HSE06-D3(BJ)": 0.06}, "methods_agree_on_that_change's_sign": "yes", "methods_agree_on_the_lower_hollow": "yes", "barrier_from_the_lower_hollow_meV_per_cell": {"r²SCAN+rVV10": 21.96, "LDA": 28.12}, "barrier_from_the_lower_hollow_meV_per_A2": {"r²SCAN+rVV10": 1.47, "LDA": 1.935}, "barrier_from_the_higher_hollow_meV_per_cell": {"r²SCAN+rVV10": 18.76, "LDA": 21.53}, "largest_shear_stress_out_of_the_lower_hollow_MPa": {"r²SCAN+rVV10": 306.0, "LDA": 412.0}}, "r²SCAN+rVV10_along_the_long_diagonal": {"shift_from_the_eclipsed_stacking_A": [0.0, 1.199, 2.398, 2.998, 3.598, 4.197, 4.797, 5.996], "energy_meV_per_cell": [93.88, 61.01, 0.0, 12.32, 21.96, 14.05, 3.21, 61.08], "spacing_A": [4.052, 3.71, 3.229, 3.317, 3.395, 3.339, 3.269, 3.713], "potential's_step_mV": [578.7, 555.8, 496.5, 511.4, 524.3, 520.4, 513.5, 556.4]}, "r²SCAN+rVV10_structure_in_the_first_hollow": {"cell_A": [[3.5976, -2.0771, 0.0], [3.5976, 2.0771, 0.0], [0.0, 0.0, 29.0]], "fractional_positions": {"Se": "0.0000 0.0000 0.2564; 0.3333 0.3333 0.5557", "In": "0.3333 0.3333 0.2977; 0.3333 0.3333 0.3937; 0.6667 0.6667 0.5970; 0.6667 0.6667 0.6930", "Te": "0.0000 0.0000 0.4443; 0.3333 0.3333 0.7436"}}, "run_times": ["r²SCAN+rVV10 relaxation in VASP, 6 runs (4 to 8 atoms): 108 to 760 s each on 8 vCPUs (AMD EPYC, Intel Xeon).", "r²SCAN+rVV10 relaxation in VASP, 5 runs (8 atoms): 445 to 1,023 s each on 16 vCPUs (AMD EPYC, Intel Xeon).", "r²SCAN+rVV10 single point and bands in VASP, 2 runs (8 atoms): 311 to 322 s each on 16 vCPUs (Intel Xeon).", "r²SCAN+rVV10 single points in VASP, 2 runs (8 atoms): 1,109 to 1,346 s each on 8 vCPUs (AMD EPYC).", "rev-vdW-DF2 relaxation in VASP, 10 runs (4 to 8 atoms): 61 to 672 s each on 8 vCPUs (AMD EPYC).", "rev-vdW-DF2 single point and bands in VASP, 2 runs (8 atoms): 87 to 140 s each on 16 vCPUs (AMD EPYC).", "rev-vdW-DF2 single point and bands with spin–orbit coupling in VASP, 2 runs (8 atoms): 423 to 435 s each on 32 vCPUs (AMD EPYC, Intel Xeon).", "rev-vdW-DF2 single points in VASP, 2 runs (8 atoms): 380 to 975 s each on 8 vCPUs (AMD EPYC, Intel Xeon).", "optB86b-vdW relaxation in VASP, 10 runs (4 to 8 atoms): 92 to 496 s each on 8 vCPUs (AMD EPYC).", "optB86b-vdW single point and bands in VASP, 2 runs (8 atoms): 100 to 136 s each on 16 vCPUs (AMD EPYC).", "optB86b-vdW single points in VASP, 2 runs (8 atoms): 328 to 561 s each on 8 vCPUs (AMD EPYC).", "LDA relaxation in VASP, 10 runs (4 to 8 atoms): 31 to 458 s each on 8 vCPUs (AMD EPYC, Intel Xeon).", "LDA single point and bands in VASP, 2 runs (8 atoms): 61 to 101 s each on 16 vCPUs (AMD EPYC, Intel Xeon).", "LDA single points in VASP, 2 runs (8 atoms): 335 to 362 s each on 8 vCPUs (AMD EPYC).", "HSE06-D3(BJ) single point in VASP, 4 runs (8 atoms): 566 to 1,111 s each on 32 vCPUs (AMD EPYC, Intel Xeon).", "r²SCAN+rVV10 single points with spin in VASP, 2 runs (8 atoms): 887 to 938 s each on 8 vCPUs (AMD EPYC).", "r²SCAN+rVV10 single points of the layers, together and alone, in VASP, 2 runs (8 atoms): 432 to 578 s each on 8 vCPUs (AMD EPYC, Intel Xeon).", "r²SCAN+rVV10 relaxation in VASP (8 atoms): 552 s on 32 vCPUs (AMD EPYC)."]}